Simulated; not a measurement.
{"formula": "Ba3Y2O5Cl2", "space_group": "I4/mmm", "property": "Bader charges", "method": {"name": "r²SCAN, with Bader's analysis of the density", "program": "our DFT code", "known_error": "In our tests on over 100 crystals, our DFT code's and VASP's mean charges of an element differed by 0.01 e in the median, and by about 0.3 e at most, in perchlorates, where our DFT code's match a calculation with all the electrons."}, "notes": ["A Bader charge is not an oxidation state: in a salt it's usually smaller, and in an alloy it also counts how the atoms share the space.", "Our own script averages the atoms' charges, and gives any maximum of the density on a bond between two like atoms of a non-metal or metalloid to those atoms.", "The remaining notes are on the crystal's structure and ground state.", "The gap in r²SCAN is typically 20 to 30% too narrow, by our tests."], "structure": {"cell": {"a": 4.421, "c": 24.933}, "sites": [["Ba", "2a", 0, 0, 0], ["Ba", "4e", 0, 0, 0.1617], ["Y", "4e", 0, 0, 0.4145], ["O", "2b", 0, 0, 0.5], ["O", "8g", 0, 0.5, 0.0968], ["Cl", "4e", 0, 0, 0.2947]], "relaxed_in": "r²SCAN", "starting_structure": "a calculated one from the Open Quantum Materials Database"}, "values": {"mean_charges_e": {"Ba": 1.56, "Y": 2.15, "O": -1.47, "Cl": -0.83}, "mean_basin_volumes_Å3": {"Ba": 25.3, "Y": 12.4, "O": 16.1, "Cl": 31.2}}, "ground_state": {"method": "r²SCAN", "program": "our DFT code", "energy_above_hull_meV_per_atom": 0, "magnetic_order": "none"}, "run_times": {"this_property": ["Our DFT code, r²SCAN single point with Bader charges (12 atoms, 144 k-points): 7 s on 4 vCPUs (AMD EPYC)."]}}